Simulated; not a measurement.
{"formula": "Cs2KYBr6", "space_group": "P2_1/c", "property": "refractive index and optical absorption", "method": {"name": "r²SCAN+rVV10 by independent particles, moved to HSE06's gap, without excitons, local fields, phonons or spin–orbit coupling", "program": "dft", "known_error": "In our tests on 54 crystals with direct gaps over 1.2 eV, it missed the refractive index measured below the gap by 3% on average, while Abbe numbers were about a quarter too high, and absorption near the edge was often only half the measured."}, "notes": ["The onsets rest on HSE06's gap, which is too narrow in such halides, and leave out excitons, which lower a real edge and so take back part of that error. In our tests on five, that gap lay from 1.5 eV under the measured edge of absorption to 0.3 above it.", "Coordinates of k are in the reciprocal axes of the conventional cell.", "The remaining notes are on the crystal's structure and ground state.", "The gap of a halide in r²SCAN+rVV10 is typically 25 to 35% too narrow, by our tests."], "caution": "Some of these results are doubtful; see the notes after them.", "values": {"refractive_index_at_long_wavelengths": 1.71, "electronic_permittivity": 2.91, "refractive_index_at_589_nm": 1.74, "birefringence_at_long_wavelengths": 0.006, "birefringence_at_589_nm": 0.006, "abbe_number": 34, "onset_of_direct_absorption_at_1_per_μm_eV": 5.86, "onset_above_band_gap_eV": 0.11, "onset_of_direct_absorption_at_10_per_μm_eV": 5.97, "direct_absorption_at_589_nm_per_μm": 0, "efficiency_of_an_ideal_solar_cell_0.5_μm_thick_by_direct_absorption_percent": 0.0}, "structure": {"cell": {"a": 7.962, "b": 8.353, "c": 14.147, "beta": 124.52}, "sites": [["Cs", "4e", 0.271, 0.0617, 0.7512], ["K", "2a", 0, 0, 0], ["Y", "2d", 0.5, 0, 0.5], ["Br", "4e", 0.2001, 0.0076, 0.2653], ["Br", "4e", 0.2444, 0.6823, 0.0333], ["Br", "4e", 0.3509, 0.2181, 0.0323]], "relaxed_in": "r²SCAN+rVV10", "starting_structure": "a calculated one from the Alexandria database"}, "ground_state": {"method": "r²SCAN+rVV10", "program": "dft", "energy_above_hull_meV_per_atom": 10, "magnetic_order": "none"}, "notes_on_the_results": {"notes": ["Every transition is moved up by 0.80 eV, which makes the least direct gap 5.78 eV, as in HSE06. The band gap in HSE06 is 5.75 eV, and without phonons nothing is absorbed between the two.", "The transition across r²SCAN+rVV10's least direct gap, at a point near k = (0.09, 0.02, −0.09), is forbidden or nearly so: its Kane energy 2|p|²/m is under 0.01 eV. The first transition at that point whose mean Kane energy is 1 eV or more lies 0.12 eV higher.", "The polarisations' onsets lie close together: their spread, from where one reaches 1 per μm to where all do, is 0.02 eV.", "Up to 13 eV, the mean ε₂, smoothed by 0.1 eV, has peaks of 4.3 at 6.3 eV and 4.9 at 8.8 eV.", "Spin–orbit coupling, which is left out, narrows the band gap by 0.08 eV, and may move the onsets by as much."]}, "run_times": {"this_property": ["HSE06 single point with band energies (20 atoms, 8 k-points, bands at 6 k-points): 34 s on 32 vCPUs (Intel Xeon).", "r²SCAN+rVV10 single point with independent-particle optics (20 atoms, 24 k-points, 12-point k-mesh for the optics, 220 bands, k·p interpolation between the k-points): 70 s on 16 vCPUs (Intel Xeon).", "r²SCAN+rVV10 single point with independent-particle optics (20 atoms, 24 k-points, 1 k-point for the optics, 78 empty bands): 36 s on 16 vCPUs (Intel Xeon).", "Together these used 46 vCPU-minutes."]}}